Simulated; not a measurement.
{"formula": "Pd6Au5Ge", "space_group": "Immm", "property": "plasma frequency and Fermi velocity", "method": {"name": "r²SCAN", "program": "The DFT code and BoltzTraP2 26.3.1", "known_error": "In our tests on 28 metals, its plasma frequencies missed the measured ones by 13% in the median and were mostly too high, most of all in the magnets Fe and FeSn, at 1.7 and 2.6 times the measured."}, "notes": ["BoltzTraP2 interpolated the bands from 1272 irreducible k-points. The sums over the Fermi surface are at 300 K, without spin–orbit coupling. The plasma frequency is Drude's, unscreened. All electrons are taken to have one mean free path λ, which isn't calculated. Correlations that make electrons heavier are left out."], "structure": {"cell": {"a": 4.35, "b": 6.964, "c": 12.706}, "sites": [["Pd", "4g", 0, 0.2905, 0], ["Pd", "8l", 0, 0.2249, 0.3461], ["Au", "2b", 0, 0.5, 0.5], ["Au", "4i", 0, 0, 0.1563], ["Au", "4j", 0.5, 0, 0.3087], ["Ge", "2c", 0.5, 0.5, 0]], "relaxed_in": "r²SCAN", "starting_structure": "a calculated one from the Alexandria database"}, "values": {"plasma_frequency_eV": 4.91, "rms_fermi_velocity_1e5_m_per_s": 7.62, "resistivity_times_mean_free_path_1e-16_ohm_m2": 16.3, "lowest_plasma_frequency_eV": 4.68, "highest_plasma_frequency_eV": 5.21, "resistivity_times_mean_free_path_along_best_axis_1e-16_ohm_m2": 14.1, "resistivity_times_mean_free_path_along_worst_axis_1e-16_ohm_m2": 18.2}, "ground_state": {"method": "r²SCAN", "program": "dft", "energy_above_hull_meV_per_atom": 0, "magnetic_order": "none"}, "notes_on_the_results": {"notes": ["The plasma frequency is 5.21 eV along b, 4.82 along a and 4.68 along c, with a root mean square of 4.91. On their own k-mesh, these sums have 0.26 states per eV and atom at the Fermi level.", "The resistivity times λ is 14.1 × 10⁻¹⁶ Ω m² along b, 17.1 along a and 18.2 along c, with a harmonic mean of 16.3."]}, "run_times": {"this_property": ["r²SCAN single point with band energies, 8 runs (12 atoms, 243 k-points): from 12 s (bands at 77 k-points) to 28 s (bands at 320 k-points) on 16 vCPUs (AMD EPYC), summing to 2.9 min.", "BoltzTraP2, band interpolation and Boltzmann transport, 4 runs (12 atoms): from 11 s (5 bands, 77 irreducible k-points) to 14 s (6 bands, 1,272 irreducible k-points) on 4 vCPUs (AMD EPYC), summing to 48 s.", "Together these used 49 vCPU-minutes."]}}